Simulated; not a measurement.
{"material": "amorphous SiO₂/largely crystalline HfO₂ with an oxide layer of 75% La and 25% Nb", "family": "dipole layers between amorphous silica and largely crystalline hafnia", "design": {"dopant": "Nb", "codopant": "La", "share": 75}, "added_cations_1e14_per_cm2": {"La": 5.44, "Nb": 1.81}, "method": "Learned potentials made this structure. NEP89 quenched the two films, and PET-MAD relaxed them, and then, with every mass set to 25 u, melted the middle of the stack at 5000 K, held it at 3200 K for 4.5 ps, cooled it to 1400 K in 9 ps and then to 100 K, and relaxed it. r²SCAN at 500 eV (PAW, Γ point, dipole correction) then relaxed it for up to 12 steps, towards 0.12 eV/Å. Atoms tagged 0 stayed where the potentials put them, and those tagged 2 moved as one body. The undoped stacks' and crystalline oxides' values were calculated beforehand in the DFT code, with the same PAW files. A threshold shift is the vacuum step of a blank, which is the same stack with a layer of HfO₂, less this stack's.", "check_against_measurements": "This method missed its check: for six elements, differences between mean shifts were 0.32 V off, where 0.25 was allowed and predicting no change gives 0.44. That supports a large change's direction, and not its size. The other quantities are unchecked. No measured shift was compared for Nb.", "limits": "There is no silicon channel, gate metal or fixed charge, and the layer was put at the interface by hand. The potentials have no explicit long-range electrostatics. PET-MAD's energies favour large dipoles more than r²SCAN's do, so it probably exaggerates differences between layers. The slab's free faces can set its gap. The melt's height is fixed by an assumed volume for each oxide, which the added thickness mostly repeats.", "note": "This is one small glass. Its step scatters from glass to glass by 0.6 to 1.2 V, depending on the layer, so only the mean of many is a prediction. A state's shares are as the DFT code divides it among the atoms, and another division would give other shares.", "zero_of_the_shifts": "The blank only adds HfO₂ to HfO₂, which should shift nothing, yet its vacuum step lies 0.26 ± 0.05 V from that of the stack with no layer, for an unknown cause. So the zero of these shifts is unsure by about that much, and those from the blank were mostly more negative than the measured ones.", "threshold_shift_of_all_cells_V": {"mean": -0.548, "standard_error": 0.065, "cells": 128, "mean_from_the_stack_with_no_layer": -0.283}, "r2SCAN": {"vacuum_step_hafnia_less_silica_eV": -0.399, "slab_gap_eV": 3.728, "highest_filled_state_shares": {"O": 0.96, "Si": 0.0, "Hf": 0.04, "Nb": 0.0, "La": 0.0}, "lowest_empty_state_shares": {"O": 0.36, "Si": 0.01, "Hf": 0.1, "Nb": 0.48, "La": 0.05}, "threshold_shift_V": -0.375, "largest_force_left_eV_per_angstrom": 0.098, "dopants": {"La": {"effective_coordination_number": 5.53, "oxygen_bond_angstrom": 2.42, "share_of_its_oxygens_on_Si": 0.38, "share_of_its_oxygens_on_Hf": 0.59}, "Nb": {"effective_coordination_number": 5.21, "oxygen_bond_angstrom": 1.958, "share_of_its_oxygens_on_Si": 0.2, "share_of_its_oxygens_on_Hf": 0.5}}, "Si_O_Si_bridges": 43, "oxygens_on_one_Si": 11, "O_O_bonds": 0}, "structure_from_the_learned_potentials": {"cell_angstrom": [10.5, 10.5, 30.0], "elements": "O O O O O O Si O O O O Si O Si O O O O O O Si Si O O O Si O O Si Si O O Si O O O Si Si O O O Si O Si O Si O O O O O Si Si Si O O Si Si O Si O Si O Si O O O Si O O O Si O O O Hf O O O Hf Hf Hf O O O Hf Hf O O O O O O O O O O O Hf O O Hf O Hf O Hf O O Hf Hf O O Hf O O Hf Hf Hf O O O O O Hf Hf Hf O O O O O O Hf O O O Hf Hf O O Hf Hf O O O O O O O O O Nb O O O Nb La La O La O La O La La O", "tags": "1000110101101101010001000110101111010011010010111001100011011011001000101211222212112122121222211111122121122121211221122221211112122112111222121111111111111111111111", "positions_angstrom": [[0.192, 5.51, 13.19], [0.661, 9.747, 8.362], [6.392, 0.08, 6.097], [7.056, 6.276, 7.987], [9.108, 0.757, 12.026], [6.674, 4.455, 9.978], [3.548, 4.322, 8.609], [2.091, 9.771, 13.033], [1.014, 5.761, 5.739], [2.493, 8.673, 10.397], [7.352, 5.294, 12.513], [2.032, 4.522, 6.038], [4.669, 6.4, 12.12], [7.043, 9.521, 10.04], [0.21, 8.219, 6.244], [8.637, 2.015, 9.64], [8.786, 9.761, 7.087], [3.737, 5.288, 9.9], [6.623, 9.384, 8.511], [3.448, 2.837, 9.256], [7.683, 5.137, 8.918], [5.482, 7.864, 12.072], [4.848, 4.446, 7.64], [6.923, 8.059, 6.162], [3.56, 4.6, 5.386], [10.263, 6.421, 9.723], [5.09, 3.915, 11.915], [0.083, 6.417, 8.15], [1.695, 9.867, 9.617], [8.781, 2.547, 8.111], [8.626, 9.383, 10.108], [2.593, 4.736, 12.236], [2.617, 8.655, 12.025], [4.248, 8.884, 12.303], [0.452, 0.403, 5.984], [10.115, 2.442, 14.911], [10.4, 6.648, 6.54], [6.131, 1.59, 6.664], [0.823, 5.502, 10.557], [8.712, 6.72, 16.384], [1.228, 3.154, 5.589], [1.305, 5.801, 12.078], [7.602, 1.926, 7.224], [0.953, 1.858, 6.55], [10.463, 7.826, 10.45], [5.069, 4.354, 6.033], [8.76, 5.872, 9.916], [6.332, 8.256, 10.792], [7.406, 2.726, 11.863], [2.431, 1.623, 7.16], [10.278, 2.245, 7.604], [9.857, 9.204, 11.138], [8.042, 1.465, 11.076], [3.51, 1.493, 8.352], [5.62, 2.829, 5.712], [5.017, 1.381, 7.818], [7.885, 7.912, 17.262], [6.72, 4.146, 11.601], [8.871, 6.285, 6.054], [4.001, 5.022, 11.469], [0.606, 10.275, 10.794], [7.275, 6.494, 6.395], [2.152, 1.837, 13.942], [9.803, 5.674, 17.118], [2.263, 4.556, 7.65], [8.531, 4.134, 7.979], [6.744, 0.457, 10.738], [10.399, 9.663, 6.916], [6.222, 5.468, 5.64], [3.064, 0.186, 9.161], [0.679, 5.824, 16.281], [7.186, 9.444, 6.976], [8.959, 8.777, 18.1], [4.06, 10.225, 24.602], [4.032, 4.052, 21.214], [9.301, 2.193, 20.421], [9.297, 2.578, 22.6], [7.557, 7.785, 24.556], [7.563, 10.227, 24.604], [5.808, 3.826, 24.184], [5.812, 0.58, 19.896], [7.559, 1.167, 23.079], [4.202, 3.069, 16.57], [8.049, 3.861, 20.349], [4.058, 2.532, 24.551], [9.386, 5.484, 20.446], [4.063, 6.412, 23.078], [9.31, 0.048, 22.79], [1.408, 9.219, 19.41], [4.057, 4.975, 24.61], [9.592, 8.73, 12.678], [2.303, 2.572, 22.599], [0.563, 4.972, 24.614], [9.305, 7.826, 22.598], [5.812, 0.049, 22.787], [5.739, 5.274, 19.359], [9.811, 6.15, 18.646], [3.639, 0.282, 18.624], [0.2, 9.634, 17.693], [9.362, 0.205, 16.092], [1.056, 0.812, 17.103], [5.812, 9.077, 24.176], [5.806, 2.575, 22.596], [2.929, 1.765, 17.31], [7.558, 4.977, 24.614], [5.939, 7.172, 20.15], [7.644, 6.489, 20.971], [0.553, 2.53, 24.554], [9.307, 3.827, 24.188], [5.884, 3.826, 20.701], [5.811, 5.296, 22.794], [4.03, 6.907, 20.86], [7.56, 6.415, 23.084], [1.259, 3.165, 16.882], [6.337, 0.605, 14.834], [2.314, 9.074, 24.177], [0.564, 6.409, 23.082], [4.883, 6.468, 14.492], [2.234, 5.321, 19.389], [2.319, 7.821, 22.592], [7.552, 2.534, 24.557], [4.067, 7.783, 24.55], [9.311, 5.3, 22.802], [2.202, 3.807, 20.594], [4.06, 1.163, 23.076], [2.321, 0.426, 20.221], [6.181, 5.587, 15.508], [7.525, 1.135, 20.879], [2.986, 7.467, 18.023], [0.568, 7.78, 24.548], [9.523, 1.538, 18.571], [2.311, 5.294, 22.792], [9.311, 9.078, 24.182], [0.535, 1.119, 20.97], [2.336, 2.273, 19.341], [0.561, 10.221, 24.607], [2.249, 7.16, 20.001], [2.264, 7.105, 16.247], [4.109, 0.866, 21.034], [2.308, 0.046, 22.788], [0.559, 1.162, 23.081], [2.309, 3.826, 24.184], [9.264, 4.169, 17.052], [5.812, 7.824, 22.592], [4.007, 7.976, 15.421], [5.647, 2.526, 19.268], [0.101, 3.836, 20.579], [7.187, 8.843, 16.131], [0.961, 8.591, 16.231], [5.532, 9.1, 19.789], [3.139, 5.639, 14.999], [7.416, 0.473, 16.266], [2.049, 7.202, 12.444], [6.408, 0.316, 17.89], [6.305, 7.732, 13.441], [10.031, 2.297, 16.789], [0.139, 0.41, 13.801], [6.163, 3.964, 17.248], [3.62, 0.316, 16.031], [8.576, 6.765, 13.713], [6.688, 7.354, 18.187], [4.022, 0.644, 13.923], [0.557, 6.539, 21.005], [4.774, 9.13, 17.344], [1.569, 3.885, 14.668], [7.799, 2.282, 16.559]]}, "structure_after_r2SCAN": {"cell_angstrom": [10.5, 10.5, 30.0], "elements": "O O O O O O Si O O O O Si O Si O O O O O O Si Si O O O Si O O Si Si O O Si O O O Si Si O O O Si O Si O Si O O O O O Si Si Si O O Si Si O Si O Si O Si O O O Si O O O Si O O O Hf O O O Hf Hf Hf O O O Hf Hf O O O O O O O O O O O Hf O O Hf O Hf O Hf O O Hf Hf O O Hf O O Hf Hf Hf O O O O O Hf Hf Hf O O O O O O Hf O O O Hf Hf O O Hf Hf O O O O O O O O O Nb O O O Nb La La O La O La O La La O", "tags": "1000110101101101010001000110101111010011010010111001100011011011001000101211222212112122121222211111122121122121211221122221211112122112111222121111111111111111111111", "positions_angstrom": [[0.286, 5.442, 13.11], [0.661, 9.747, 8.362], [6.392, 0.08, 6.097], [7.056, 6.276, 7.987], [9.181, 0.51, 11.866], [6.721, 4.376, 9.967], [3.548, 4.322, 8.609], [2.286, 9.6, 12.917], [1.014, 5.761, 5.739], [2.502, 8.563, 10.24], [7.369, 5.159, 12.515], [2.032, 4.522, 6.038], [4.793, 6.261, 12.04], [7.116, 9.42, 10.014], [0.21, 8.219, 6.244], [8.636, 1.95, 9.614], [8.786, 9.761, 7.087], [3.788, 5.293, 9.872], [6.623, 9.384, 8.511], [3.448, 2.837, 9.256], [7.683, 5.137, 8.918], [5.603, 7.717, 11.933], [4.848, 4.446, 7.64], [6.923, 8.059, 6.162], [3.56, 4.6, 5.386], [10.259, 6.485, 9.734], [5.13, 3.77, 11.844], [0.083, 6.417, 8.15], [1.717, 9.832, 9.59], [8.781, 2.547, 8.111], [8.698, 9.358, 10.019], [2.634, 4.598, 12.118], [2.736, 8.512, 11.851], [4.376, 8.758, 12.012], [0.452, 0.403, 5.984], [10.284, 2.362, 14.689], [10.4, 6.648, 6.54], [6.131, 1.59, 6.664], [0.838, 5.498, 10.47], [8.888, 6.609, 16.166], [1.228, 3.154, 5.589], [1.377, 5.709, 11.978], [7.602, 1.926, 7.224], [0.953, 1.858, 6.55], [10.44, 7.854, 10.53], [5.069, 4.354, 6.033], [8.756, 5.896, 9.905], [6.506, 8.06, 10.677], [7.477, 2.592, 11.85], [2.431, 1.623, 7.16], [10.278, 2.245, 7.604], [9.846, 9.358, 11.195], [8.076, 1.333, 11.03], [3.51, 1.493, 8.352], [5.62, 2.829, 5.712], [5.017, 1.381, 7.818], [8.073, 7.804, 17.036], [6.773, 4.018, 11.583], [8.871, 6.285, 6.054], [4.066, 4.908, 11.417], [0.72, 10.275, 10.804], [7.275, 6.494, 6.395], [2.407, 1.71, 13.835], [9.977, 5.553, 16.892], [2.263, 4.556, 7.65], [8.531, 4.134, 7.979], [6.762, 0.325, 10.764], [10.399, 9.663, 6.916], [6.222, 5.468, 5.64], [3.064, 0.186, 9.161], [0.851, 5.716, 16.064], [7.186, 9.444, 6.976], [9.154, 8.666, 17.859], [4.31, 10.046, 24.343], [4.268, 3.874, 20.972], [9.571, 1.998, 20.157], [9.547, 2.4, 22.341], [7.807, 7.606, 24.297], [7.813, 10.049, 24.346], [6.058, 3.647, 23.925], [6.068, 0.417, 19.669], [7.809, 0.989, 22.82], [4.273, 2.95, 16.356], [8.306, 3.653, 20.049], [4.308, 2.353, 24.292], [9.615, 5.292, 20.199], [4.313, 6.234, 22.819], [9.56, -0.13, 22.532], [1.577, 9.122, 19.163], [4.307, 4.797, 24.351], [9.686, 8.727, 12.722], [2.553, 2.393, 22.34], [0.813, 4.793, 24.355], [9.555, 7.647, 22.34], [6.062, -0.13, 22.528], [5.971, 5.12, 19.13], [10.003, 6.018, 18.421], [3.791, 0.102, 18.368], [0.327, 9.66, 17.539], [9.471, 0.1, 15.866], [1.238, 0.664, 16.488], [6.062, 8.898, 23.918], [6.056, 2.397, 22.337], [3.06, 1.568, 17.034], [7.808, 4.798, 24.355], [6.17, 7.023, 19.931], [7.871, 6.285, 20.724], [0.803, 2.351, 24.296], [9.557, 3.648, 23.93], [6.124, 3.674, 20.472], [6.061, 5.118, 22.535], [4.251, 6.741, 20.599], [7.81, 6.237, 22.825], [1.358, 3.046, 16.761], [6.548, 0.587, 14.55], [2.564, 8.895, 23.918], [0.814, 6.231, 22.823], [5.043, 6.357, 14.356], [2.492, 5.136, 19.142], [2.569, 7.642, 22.333], [7.802, 2.355, 24.298], [4.317, 7.604, 24.291], [9.561, 5.121, 22.543], [2.442, 3.613, 20.326], [4.31, 0.984, 22.818], [2.564, 0.251, 20.0], [6.293, 5.532, 15.464], [7.802, 0.944, 20.616], [3.123, 7.326, 17.769], [0.818, 7.602, 24.29], [9.94, 1.163, 18.335], [2.561, 5.115, 22.533], [9.561, 8.9, 23.923], [0.787, 0.97, 20.742], [2.523, 2.077, 19.073], [0.811, 10.042, 24.348], [2.465, 6.974, 19.736], [2.373, 7.07, 15.99], [4.36, 0.708, 20.779], [2.558, -0.133, 22.529], [0.809, 0.983, 22.822], [2.559, 3.647, 23.925], [9.408, 4.057, 16.824], [6.062, 7.646, 22.333], [4.139, 7.898, 15.198], [5.865, 2.366, 19.057], [0.342, 3.65, 20.308], [7.37, 8.728, 15.892], [1.063, 8.534, 16.06], [5.729, 8.949, 19.585], [3.288, 5.555, 14.802], [7.554, 0.335, 16.018], [2.205, 7.067, 12.313], [6.574, 0.161, 17.661], [6.403, 7.674, 13.313], [10.154, 2.183, 16.54], [0.467, 0.225, 13.869], [6.27, 3.814, 17.05], [3.918, 0.16, 15.813], [8.72, 6.718, 13.592], [6.894, 7.249, 17.976], [4.26, 0.46, 13.692], [0.797, 6.345, 20.748], [4.952, 8.948, 17.159], [1.789, 3.776, 14.556], [7.98, 2.125, 16.475]]}, "run_times": ["melt and quench of 2 cells with the learned potential PET-MAD, 64 runs (166 atoms): 2,450 to 6,468 s each on 4 vCPUs (AMD EPYC, Intel Xeon).", "r²SCAN relaxation, 128 runs (166 atoms): 124 to 1,191 s each on 16 vCPUs (AMD EPYC, Intel Xeon).", "HSE06 single point, 4 runs (166 atoms): 526 to 824 s each on 16 vCPUs (AMD EPYC, Intel Xeon)."]}